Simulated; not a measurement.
{"formula": "ScAu2Zn", "space_group": "P4/mmm", "property": "relaxed structure and formation energy", "method": {"name": "r²SCAN", "program": "our DFT code", "known_error": "On alloys and other crystals with few anions or none in our tests, it missed measured formation enthalpies by 0.05 eV per atom and volumes by 1.5% on average. Its competing phases and elements may have used any of our builds. Put on one zero, their energies agreed within 0.13 meV per atom in nine of ten, but about one magnetic run in fifty ended in another state."}, "notes": ["A learned potential took the relaxation's first steps, and DFT finished it. No distortion of lower symmetry was looked for, except any that an order of spins or orbitals brings, so the crystal may be unstable against one.", "The values with spin–orbit coupling rest on a further run, with no atom moved. All the others leave it out. In our tests on six compounds, our DFT code and VASP differed by 0.01 eV per atom on average in the coupling's effect on the formation energy.", "The hull is built from a list of measured and predicted phases of these elements, in the same method. Most of those were relaxed by a learned potential and then loosely by DFT, which in a few left the potential's cell as it was.", "In our tests the cohesive energies of 22 transition metals missed by 0.4 eV per atom on average, and a compound carries its elements' errors in proportion.", "The states at the Fermi level are averaged over about 0.1 eV.", "The formation energy is relative to hcp Sc (ferromagnetic in r²SCAN, unlike the real metal; the moments lower that metal by about 40 meV per Sc atom), fcc Au and hcp Zn."], "values": {"formation_energy_eV_per_atom": -0.593, "energy_above_hull_meV_per_atom": 77, "cohesive_energy_eV_per_atom": 3.68, "band_gap_eV": 0.0, "states_at_fermi_level_per_eV_per_atom": 0.4, "unenhanced_sommerfeld_coefficient_mJ_per_K2_per_mol_of_atoms": 0.94, "density_g_per_cm3": 12.0, "volume_Å3_per_atom": 17.44, "magnetic_order": "none", "formation_energy_with_spin_orbit_eV_per_atom": -0.61, "band_gap_with_spin_orbit_eV": 0.0, "states_at_fermi_level_with_spin_orbit_per_eV_per_atom": 0.4, "dimensions_of_bonding": 3, "is_polar": false, "nearest_neighbours_Å": {"Au–Zn": 2.77, "Sc–Au": 2.9}, "neighbours": {"Sc": "8 Au at 2.90 Å, 4 Sc at 3.23 Å and 2 Zn at 3.34 Å", "Au": "4 Zn at 2.77 Å, 4 Sc at 2.90 Å and 5 Au (1 at 3.11 and 4 at 3.23 Å)", "Zn": "8 Au at 2.77 Å, 4 Zn at 3.23 Å and 2 Sc at 3.34 Å"}, "lowest_mixture_of_other_formulas": [{"formula": "ScAu2", "space_group": "I4/mmm", "share_of_atoms": 0.698, "formation_energy_eV_per_atom": -0.874, "structure_is_from": "the Materials Project"}, {"formula": "Sc2Zn17", "space_group": "R-3m", "share_of_atoms": 0.164, "formation_energy_eV_per_atom": -0.212, "structure_is_by_analogy": true}, {"formula": "AuZn3", "space_group": "Pm-3n", "share_of_atoms": 0.138, "formation_energy_eV_per_atom": -0.18, "structure_is_from": "the Materials Project"}], "energy_above_that_mixture_meV_per_atom": 77}, "structure": {"cell": {"a": 3.233, "c": 6.673}, "sites": [["Sc", "1a", 0, 0, 0], ["Au", "2h", 0.5, 0.5, 0.2668], ["Zn", "1b", 0, 0, 0.5]], "relaxed_in": "r²SCAN", "before_relaxation": {"source": "a calculated one from the Alexandria database", "space_group": "P4/mmm", "cell": {"a": 3.314, "c": 6.56}, "sites": [["Sc", "1a", 0, 0, 0], ["Au", "2h", 0.5, 0.5, 0.261], ["Zn", "1b", 0, 0, 0.5]]}}, "notes_on_the_results": {"notes": ["Another structure of this formula, one from the Materials Project in space group Fm-3m, lies 47 meV per atom below the crystal. That structure has a formation energy of −0.639 eV per atom and 17.4 Å³ per atom, and is listed with 4 atoms in its primitive cell. On its own mesh of k-points, that structure's gap is zero in r²SCAN.", "No lower state came from starting with parallel or opposed spins."]}, "run_times": {"relaxation_and_ground_state": ["The learned potential PET-MAD, first guess at the structure, which DFT may not use (4 atoms): 12 s on 4 vCPUs (AMD EPYC).", "Our DFT code, r²SCAN single point, 10 runs: from 8 s (4 atoms, 486 k-points, light settings) to 24 s (8 atoms, 256 k-points, spin-polarised, light settings) on 4 vCPUs (Intel Xeon), summing to 2.5 min.", "Our DFT code, r²SCAN relaxation (4 atoms, 512 k-points, 6 steps): 21 s on 4 vCPUs (Intel Xeon).", "Our DFT code, r²SCAN relaxation (4 atoms, 2,800 k-points, 7 steps): 16 s on 16 vCPUs (Intel Xeon).", "Our DFT code, r²SCAN single point with band energies (4 atoms, 576 k-points, bands at 269 k-points): 14 s on 4 vCPUs (Intel Xeon).", "Our DFT code, r²SCAN single point with density of states (4 atoms, 2,000 k-points): 21 s on 4 vCPUs (Intel Xeon).", "Our DFT code, r²SCAN+SOC single point with density of states (4 atoms, 2,000 k-points): 16 s on 16 vCPUs (Intel Xeon).", "Together these used 23 vCPU-minutes."]}}